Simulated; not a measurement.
{"formula": "BN", "space_group": "F-43m", "property": "a dopant's or impurity's charge states, levels and formation energy", "of": {"defect": "Ca on B's site"}, "series": ["Guests on B's site in BN (F-43m)", "Ca on B's site in different crystals"], "results": {"r²SCAN": {"method": {"name": "r²SCAN supercell at one k-point, searched from several starting structures in PBEsol, corrected for its size, and set against HSE06's band edges, with the energies of the states that are stable or nearly so from a larger supercell of 280 atoms", "program": "VASP 6.6.1 for the supercells and the alignment of the band edges, and our DFT code for the host's permittivities, gap in HSE06 and competing phases, with our own scripts for the search, the relaxations and the size correction", "known_error": "As it's run here, 23 levels of single acceptors were 0.20 eV from measured ones on average, or 48% of their mean depth, and mostly too deep. It gave no value for 1 more, which may be the harder ones. The tests of the method as it's run here weren't blind: the calculation, and our rules for which values count, were refined after results on those cases had been seen, though nothing was fitted to them. With earlier builds and no larger supercell, a blind test missed our pass mark on 15 acceptors, whose depths were 0.20 eV from measured ones on average (75% of the mean depth), and mostly too large. Localised holes have come out as much as 0.8 eV too deep, which for Zn in Ga₂O₃ was 108% of the measured depth. Formation energies were checked only for 8 interstitial 3d metals in Si, and were 0.43 eV (16%) from measured ones on average, and mostly too low.", "formation_energies": "They are VASP's, all lowered by 0.33 eV, which is our DFT code's difference from it on single points at a charge of −1, each with its own elements. That is because VASP's PAW files here are lighter. The codes' difference can change with the guest's valence and bonds, so at another charge most of that shift may not apply."}, "values": {"host_band_gap_in_HSE06_eV": 5.79, "stable_charges": [1, 0, -1], "further_charges_may_be_stable": true, "transition_levels": [{"charges": "+1/0", "above_valence_band_eV": null, "below_conduction_band_eV": null}, {"charges": "0/-1", "rests_on": "the carrier's orbital in the distorted cell without it, which avoids self-interaction", "above_valence_band_eV": 1.94, "below_conduction_band_eV": 3.85, "kind": "hole localised at the defect"}], "formation_energy_with_fermi_level_at_valence_band_top_eV": {"+1": null, "0": 11.16, "-1": 13.1}, "formation_energy_with_fermi_level_in_mid_gap_eV": 10.21, "growth_for_these_energies": {"favours_the_defect": "most", "chemical_potentials_from_elements_at_0_K_eV": {"Ca": -1.61, "B": -1.6}, "in_equilibrium_with": ["N₂ gas at 1000 K and 1 bar", "solid Ca₃B₂N₄ from the Materials Project"]}, "unpaired_electrons": {"+1": null, "0": 1, "-1": 0}}, "bader_charges": {"method": "Bader's partition of r²SCAN's density in our DFT code, on VASP's structures and spins, in units of e. They are usually much smaller than formal charges.", "by_the_cell's_charge": {"+2": {"guest": 1.37, "atom_that_it_replaces": 2.26, "nearest_neighbours": [{"element": "N", "count": 4, "mean_charge": -1.9, "in_the_perfect_crystal": -2.26}]}, "+1": {"guest": 1.35, "atom_that_it_replaces": 2.26, "nearest_neighbours": [{"element": "N", "count": 4, "mean_charge": -2.01, "in_the_perfect_crystal": -2.26}]}, "−1": {"guest": 1.28, "atom_that_it_replaces": 2.26, "nearest_neighbours": [{"element": "N", "count": 4, "mean_charge": -2.26, "in_the_perfect_crystal": -2.26}]}}}, "second_code": {"method": "Our DFT code repeated the stable states in r²SCAN as single points on VASP's structures and spins, with its own PAW files and its own energies of the elements. It then searched each for a lower electronic state, with the spin free and the atoms held. The structures, the band edges, any change in a larger supercell and any hydrogen-like estimate are taken from the first calculation, so those aren't checked. For a localised carrier only the closed shell at its structure was repeated, since its energy is taken from that.", "levels_above_valence_band": {"(0/−1)": {"VASP_eV": 1.94, "dft_eV": 1.92, "difference_as_percent_of_the_gap": -0.3}}, "formation_energy_from_the_elements_in_mid_gap": {"VASP_eV": 10.53, "dft_eV": 10.2, "difference_as_percent": -3.2}, "search_by_charge": {"+2": "It found no state more than 0.05 eV lower.", "+1": "It found no state more than 0.05 eV lower.", "−1": "It found no state more than 0.05 eV lower."}}}, "HSE06": {"method": {"name": "HSE06 supercell at one k-point, with the atoms relaxed from where r²SCAN left them after a search in PBEsol, and corrected for its size, with r²SCAN's changes of energy in a larger supercell of 280 atoms", "program": "Our DFT code, after the semilocal runs in VASP 6.6.1, with our own scripts for the search, the relaxations and the size correction", "known_error": "As it's run here, 22 levels of single acceptors were 0.12 eV from measured ones on average, or 29% of their mean depth. It gave no value for 2 more, which may be the harder ones. The tests of the method as it's run here weren't blind: the calculation, and our rules for which values count, were refined after results on those cases had been seen, though nothing was fitted to them. It usually binds a localised hole less deeply than the study in r²SCAN does."}, "values": {"host_band_gap_eV": 5.79, "stable_charges": null, "transition_levels": [{"charges": "+1/0", "above_valence_band_eV": null, "below_conduction_band_eV": null}, {"charges": "0/-1", "above_valence_band_eV": 1.43, "below_conduction_band_eV": 4.36}], "capture_of_a_carrier": {"charge_before": 0, "captures": "electron", "zero_phonon_line_eV": 4.36, "relaxation_energy_eV": 0.68, "mean_phonon_energy_meV": 102, "huang_rhys_factor": 6.7, "classical_barrier_to_nonradiative_capture_eV": 4.95, "emission_peak_if_radiative_eV": 3.68, "emission_width_at_300_K_eV": 0.63}}}, "DD-RSH-CAM": {"method": {"name": "DD-RSH-CAM supercell at one k-point, with the atoms relaxed from where r²SCAN left them after a search in PBEsol, and corrected for its size, with r²SCAN's changes of energy in a larger supercell of 280 atoms", "program": "Our DFT code, after the semilocal runs in VASP 6.6.1, with our own scripts for the search, the relaxations and the size correction", "known_error": "As it's run here, 20 levels of single acceptors were 0.53 eV from measured ones on average, or 122% of their mean depth, and mostly too deep. We count that as a miss. It gave no value for 4 more, which may be the harder ones. The tests of the method as it's run here weren't blind: the calculation, and our rules for which values count, were refined after results on those cases had been seen, though nothing was fitted to them. Localised holes have come out over 1 eV too deep, which for Li in MgO is over 150% of the measured depth."}, "values": {"host_band_gap_eV": 6.54, "stable_charges": null, "transition_levels": [{"charges": "+2/+1", "above_valence_band_eV": null, "below_conduction_band_eV": null}, {"charges": "+1/0", "above_valence_band_eV": null, "below_conduction_band_eV": null}, {"charges": "0/-1", "above_valence_band_eV": 1.92, "below_conduction_band_eV": 4.62}], "capture_of_a_carrier": {"charge_before": 0, "captures": "electron", "zero_phonon_line_eV": 4.62, "relaxation_energy_eV": 0.8, "mean_phonon_energy_meV": 117, "huang_rhys_factor": 6.8, "classical_barrier_to_nonradiative_capture_eV": 4.59, "emission_peak_if_radiative_eV": 3.82, "emission_width_at_300_K_eV": 0.73}}}}, "agreement": "This defect has no settled list of stable charges in HSE06 or DD-RSH-CAM, so the functionals aren't compared on those, or on whether it has donor or acceptor levels. The one level that can be compared is (0/−1): r²SCAN, HSE06 and DD-RSH-CAM put it 34%, 25% and 29% of the way up their gaps, and differ by 9% of the gap. Levels that aren't settled in r²SCAN, HSE06 and DD-RSH-CAM are left out of this comparison, and may differ more. These results aren't independent: the hybrids start from r²SCAN's structures and spins, or from each other's, and try no other charge, and r²SCAN takes HSE06's band edges. At a charge of +2 their spins differ, with a net moment of 3 μB in r²SCAN, 1 μB in HSE06 and 1 μB in DD-RSH-CAM. At a charge of +1 their spins differ, with a net moment of 2 μB in r²SCAN, 0 μB in HSE06 and 0 μB in DD-RSH-CAM.", "formation_energy_from_the_elements_in_mid_gap": {"about": "The guest comes from its element at 0 K, and any atom that it replaces returns to its own, so no compound limits their chemical potentials. The Fermi level is in the middle of HSE06's gap, and each method has its own lowest charge there. The elements have r²SCAN's structures and magnetic orders in each method, but for weak moments and moves worth under 0.05 eV, and any change that r²SCAN found in a larger supercell is added in each. Unless it's noted otherwise, the r²SCAN and rev-vdW-DF2 values are VASP's, shifted by our DFT code's difference from it on single points in r²SCAN. The HSE06 value comes from the same code and supercells as its levels, with no dispersion forces. The rev-vdW-DF2 value comes from single points in VASP on r²SCAN's structures and spins, at each charge within 0.5 eV of the lowest in r²SCAN. HSE06's and rev-vdW-DF2's formation energies haven't been checked against measurements. The shift of VASP's values is 0.33 eV downwards.", "r²SCAN": {"program": "VASP, shifted towards our DFT code", "charge": -1, "energy_eV": 10.2}, "HSE06": {"program": "our DFT code", "charge": -1, "energy_eV": 10.27, "by_charge_with_fermi_level_at_valence_band_top_eV": {"0": 11.73, "−1": 13.17}}, "rev-vdW-DF2": {"program": "VASP, shifted towards our DFT code", "charge": -1, "energy_eV": 9.79}, "agreement": {"on_the_sign": "they agree", "spread_eV": 0.48, "spread_as_percent_of_the_mean_size": 5}}, "explaining_quantities": {"about": "These are for the first supercell, and the charges that came out stable, except those whose energy is only an estimate. Each functional relaxes from the last one's structure, and stops once it's predicted to gain under 8 meV more (16 in r²SCAN, after its first step), so distances may be a few hundredths of an Å off its own minimum, or still the last one's. One k-point can split bonds that should be equal, by as much as 6% for a soft centre in a narrow gap, and so a splitting of that size doesn't show a real distortion. A guest's move off its site may be false too. Orbitals are Kohn–Sham ones at the supercell's one k-point, which misses the band edges, and count from that functional's own valence-band top with no correction for the cell's charge, so they aren't transition levels. The nearest atoms needn't all be bonded.", "host_band_edges_on_r²SCAN's_structure_with_the_mean_potentials_aligned": {"r²SCAN": {"valence_band_top_eV": 0.0, "conduction_band_bottom_eV": 4.98}, "HSE06": {"valence_band_top_eV": -0.7, "conduction_band_bottom_eV": 5.09}}, "host_static_permittivity_in_r²SCAN_principal_values": [6.9, 6.9, 6.9], "r²SCAN": {"moments_and_shares": "within VASP's atomic spheres", "nearest_atoms_of_the_replaced_atom_Å": {"N": [1.56, 1.56, 1.56, 1.56]}, "by_charge": {"+2": {"is_settled": false, "nearest_atoms_Å": {"N": [1.97, 1.97, 2.0, 2.0]}, "guest_off_its_site_Å": 0.04, "largest_move_of_a_host_atom_Å": 0.43, "the_cell's_moment_μB": 3, "moment_on_the_guest_μB": 0.23, "highest_filled_orbital": {"eV": -0.23, "percent_on_the_guest": 2}, "lowest_empty_orbital": {"eV": 0.39, "percent_on_the_guest": 10}}, "+1": {"is_settled": false, "nearest_atoms_Å": {"N": [1.96, 1.96, 1.98, 1.99]}, "guest_off_its_site_Å": 0.13, "largest_move_of_a_host_atom_Å": 0.47, "the_cell's_moment_μB": 2, "moment_on_the_guest_μB": 0.18, "highest_filled_orbital": {"eV": 0.34, "percent_on_the_guest": 9}, "lowest_empty_orbital": {"eV": 0.53, "percent_on_the_guest": 15}}, "0": {"nearest_atoms_Å": {"N": [1.9, 1.91, 2.0, 2.0]}, "guest_off_its_site_Å": 0.25, "largest_move_of_a_host_atom_Å": 0.51, "percent_of_the_trapped_carrier_on_the_guest": 16}, "-1": {"nearest_atoms_Å": {"N": [1.95, 1.95, 1.96, 1.96]}, "guest_off_its_site_Å": 0.03, "largest_move_of_a_host_atom_Å": 0.4, "the_cell's_moment_μB": 0, "highest_filled_orbital": {"eV": 1.07, "percent_on_the_guest": 15}, "lowest_empty_orbital": {"eV": 5.79, "percent_on_the_guest": 3}}}}, "HSE06": {"moments_and_shares": "Hirshfeld's and Voronoi's, in our DFT code", "nearest_atoms_of_the_replaced_atom_Å": {"N": [1.56, 1.56, 1.56, 1.56]}, "by_charge": {"+1": {"is_settled": false, "nearest_atoms_Å": {"N": [1.93, 1.93, 2.0, 2.0]}, "guest_off_its_site_Å": 0.25, "largest_move_of_a_host_atom_Å": 0.5, "the_cell's_moment_μB": 0, "highest_filled_orbital": {"eV": 0.15, "percent_on_the_guest": 6}, "lowest_empty_orbital": {"eV": 1.7, "percent_on_the_guest": 9}}, "0": {"is_settled": false, "no_atom_moved_in_this_functional": true, "nearest_atoms_Å": {"N": [1.9, 1.91, 2.0, 2.0]}, "guest_off_its_site_Å": 0.25, "largest_move_of_a_host_atom_Å": 0.51, "the_cell's_moment_μB": 1, "moment_on_the_guest_μB": 0.09, "highest_filled_orbital": {"eV": 0.61, "percent_on_the_guest": 9}, "lowest_empty_orbital": {"eV": 2.05, "percent_on_the_guest": 10}}, "-1": {"is_settled": false, "nearest_atoms_Å": {"N": [1.94, 1.94, 1.95, 1.96]}, "guest_off_its_site_Å": 0.03, "largest_move_of_a_host_atom_Å": 0.39, "the_cell's_moment_μB": 0, "highest_filled_orbital": {"eV": 0.97, "percent_on_the_guest": 9}, "lowest_empty_orbital": {"eV": 6.62, "percent_on_the_guest": 1}}}}, "DD-RSH-CAM": {"moments_and_shares": "Hirshfeld's and Voronoi's, in our DFT code", "nearest_atoms_of_the_replaced_atom_Å": {"N": [1.56, 1.56, 1.56, 1.56]}, "by_charge": {"+2": {"is_settled": false, "nearest_atoms_Å": {"N": [1.95, 1.96, 1.98, 2.01]}, "guest_off_its_site_Å": 0.22, "largest_move_of_a_host_atom_Å": 0.47, "the_cell's_moment_μB": 1, "moment_on_the_guest_μB": 0.08, "highest_filled_orbital": {"eV": -0.32, "percent_on_the_guest": 3}, "lowest_empty_orbital": {"eV": 2.31, "percent_on_the_guest": 9}}, "+1": {"is_settled": false, "nearest_atoms_Å": {"N": [1.93, 1.93, 1.99, 2.0]}, "guest_off_its_site_Å": 0.27, "largest_move_of_a_host_atom_Å": 0.51, "the_cell's_moment_μB": 0, "highest_filled_orbital": {"eV": 0.03, "percent_on_the_guest": 6}, "lowest_empty_orbital": {"eV": 2.85, "percent_on_the_guest": 10}}, "0": {"is_settled": false, "nearest_atoms_Å": {"N": [1.91, 1.93, 1.98, 1.98]}, "guest_off_its_site_Å": 0.21, "largest_move_of_a_host_atom_Å": 0.54, "the_cell's_moment_μB": 1, "moment_on_the_guest_μB": 0.09, "highest_filled_orbital": {"eV": 0.49, "percent_on_the_guest": 8}, "lowest_empty_orbital": {"eV": 3.24, "percent_on_the_guest": 10}}, "-1": {"is_settled": false, "nearest_atoms_Å": {"N": [1.94, 1.94, 1.95, 1.95]}, "guest_off_its_site_Å": 0.03, "largest_move_of_a_host_atom_Å": 0.39, "the_cell's_moment_μB": 0, "highest_filled_orbital": {"eV": 0.9, "percent_on_the_guest": 8}, "lowest_empty_orbital": {"eV": 7.4, "percent_on_the_guest": 1}}}}}, "structure": {"host": {"relaxed_in": "r²SCAN", "relaxed_by": "our DFT code", "cell": {"a": 3.61}, "sites": [["B", "4a", 0, 0, 0], ["N", "4c", 0.25, 0.25, 0.25]], "starting_structure": "a measured one from the Crystallography Open Database"}, "defect_in_r²SCAN": {"supercell_vectors_Å": [[-7.219, 0.0, 7.219], [0.0, 7.219, 7.219], [-7.219, 7.219, 0.0]], "the_16_nearest_atoms_from_the_guest_by_charge_Å": {"+2, not settled": [["N", 1.15, 1.15, 1.1], ["N", -1.15, -1.15, 1.1], ["N", -1.14, 1.14, -1.18], ["N", 1.14, -1.14, -1.18], ["B", 0.02, 1.86, 1.82], ["B", -1.86, -0.02, 1.82], ["B", -0.02, -1.86, 1.82], ["B", 1.86, 0.02, 1.82], ["B", -1.86, 1.86, -0.04], ["B", 1.86, -1.86, -0.04], ["B", -1.86, -1.86, -0.02], ["B", 1.86, 1.86, -0.02], ["B", 0.0, 1.86, -1.89], ["B", 0.0, -1.86, -1.89], ["B", -1.86, 0.0, -1.89], ["B", 1.86, -0.01, -1.89]], "+1, not settled": [["N", 1.19, 1.17, 1.02], ["N", -1.17, -1.19, 1.02], ["N", -1.09, 1.09, -1.25], ["N", 1.1, -1.1, -1.25], ["B", 0.04, 1.86, 1.73], ["B", -1.86, -0.03, 1.73], ["B", 1.88, 0.02, 1.73], ["B", -0.02, -1.88, 1.73], ["B", -1.83, 1.83, -0.17], ["B", 1.85, -1.85, -0.17], ["B", -1.86, -1.87, -0.12], ["B", 1.88, 1.86, -0.12], ["B", -1.83, 0.01, -1.98], ["B", -0.01, 1.83, -1.98], ["B", 0.03, -1.85, -1.98], ["B", 1.85, -0.03, -1.98]], "0": [["N", -1.19, -1.18, 0.91], ["N", 1.21, 1.21, 0.86], ["N", 1.1, -1.02, -1.33], ["N", -1.02, 1.1, -1.32], ["B", 0.0, -1.85, 1.62], ["B", -1.86, 0.0, 1.62], ["B", 1.91, 0.09, 1.6], ["B", 0.08, 1.91, 1.6], ["B", 1.86, -1.79, -0.3], ["B", -1.79, 1.87, -0.3], ["B", -1.85, -1.84, -0.24], ["B", 1.9, 1.9, -0.24], ["B", 0.07, -1.78, -2.08], ["B", -1.79, 0.07, -2.08], ["N", 0.92, -0.86, 2.44], ["N", -0.86, 0.92, 2.44]], "-1": [["N", 1.14, 1.14, 1.1], ["N", -1.14, -1.14, 1.1], ["N", 1.12, -1.12, -1.16], ["N", -1.12, 1.12, -1.16], ["B", 0.05, 1.85, 1.82], ["B", -1.85, -0.05, 1.82], ["B", 1.85, 0.05, 1.82], ["B", -0.05, -1.85, 1.82], ["B", -1.84, 1.84, -0.08], ["B", 1.84, -1.84, -0.08], ["B", 1.85, 1.84, 0.02], ["B", -1.85, -1.85, 0.02], ["B", 1.84, -0.05, -1.87], ["B", -0.05, 1.84, -1.87], ["B", -1.84, 0.05, -1.87], ["B", 0.05, -1.84, -1.87]]}}}, "notes": {"on all the methods": ["Charges from +3 to −1 were calculated, in a supercell of 128 atoms whose images lie 10.2 Å apart. There, at one mean-value k-point, away from Γ, VASP relaxed 34 defect structures with PBEsol, and then, with r²SCAN, the best at each charge that the defect held. A relaxation stops, often at its first step in the second functional, once it is predicted to gain under 4 meV more in the first or 8 meV in the second (16 after its first step), and that gain is counted. One that runs out of steps may have up to 50 meV left. The size correction (after Kumagai and Oba) uses a static permittivity of 6.9. Of the structures in PBEsol, 16 began from random distortions, at charges of +2, +1, 0 and −1. Where PBEsol left other forms near the best there, the lowest few were relaxed in r²SCAN too. That stage found no clearly lower state that is counted.", "At a charge of −1 the larger supercell changed the energy by far more than is usual, so the two cells may have relaxed to different structures, and the energies and levels there are less sure.", "Only the nearest neighbours are listed, so longer bonds may be left out.", "Every value leaves out spin–orbit coupling, which in r²SCAN hardly changes the host's gap.", "The host was relaxed with its symmetry kept. On a coarser k-mesh that both codes took, VASP's gap with the supercell's PAW files differs from our DFT code's in HSE06 by −0.008 eV (−0.1%), and in DD-RSH-CAM by −0.005 eV (−0.1%).", "DD-RSH-CAM's share of exact exchange comes from the electronic permittivity in r²SCAN, and wasn't made self-consistent. Fitted to the screening in the random-phase approximation on r²SCAN's bands, its inverse range is 1.65 Å⁻¹.", "The search can still miss a lower structure. In 91 settled defects of a random sample, twelve further random starting structures at each charge that they held lowered the least energy at some Fermi level by over 0.1 eV in 11, in r²SCAN's first supercell. The median of those falls was 0.4 eV (17% of the gap), and the largest 1.9 eV. Counting unstable charges too, 27 of 424 states fell by over 0.1 eV. This record's values include no such further random structures.", "To scale any error here, 0.1 eV is 1.7% of this crystal's gap in HSE06. The tests and other runs of ours that the methods' notes cite mostly used earlier builds of the programs."], "on r²SCAN": ["Aligned by the mean electrostatic potential, HSE06's valence-band top lies 0.70 eV below r²SCAN's, and its conduction-band bottom 0.11 eV above r²SCAN's, whose gap is 4.98 eV with the supercell's settings. Unless it is said below, a deep level stays put while those edges move, so its depth changes by that edge's shift.", "With r²SCAN, VASP also relaxed the states that are stable or nearly so in a larger supercell, of 280 atoms whose images lie 13.0 Å apart, and corrected them likewise. That changed their energies by −0.10 eV at +2, −0.15 eV at +1, −0.21 eV at 0, −0.28 eV at 0 with the hole trapped, −0.35 eV at 0 with the hole trapped in another way and −0.58 eV at −1. The results include those changes, while the structures are the first cell's. Any other charge takes the change of the nearest one that was repeated without a trapped carrier. Counting from the valence-band top, the first cell alone gave (+2/+1) at 0.24 eV; (+1/0) unsettled at 0.84 eV; (0/−1) at 2.24 eV. Not all of that is settled. A still larger cell might move (0/−1) and the formation energy by up to as much again, either way.", "At the level (0/−1) the hole is localised on and around one N (one with 3 B and 1 Ca neighbours). Its energy is taken from the orbital that it empties, in the distorted cell with that orbital filled, since r²SCAN would spread it out, and moves with the valence-band top from r²SCAN to HSE06.", "At a charge of −1, it has 4 N at 1.95 Å, where B had 4 N at 1.56 Å. At a charge of +1, with two unpaired electrons and 53% of the atoms' spin on three N and one Ca, it has 4 N at 1.96 to 1.99 Å, where B had 4 N at 1.56 Å. At a charge of +2, with three unpaired electrons and 58% of the atoms' spin on four N and one Ca, it has 4 N at 1.97 to 2.00 Å, where B had 4 N at 1.56 Å. At a charge of 0 the defect has the localised hole. 40% of its orbital is on one N, with 16% on one Ca and 16% on another N nearby. The first N's 3 bonds to B, of 1.48 Å, lengthen by between 0.01 and 0.05 Å, and its bond to Ca, of 1.95 Å, shortens by 0.05 Å.", "The following capture's numbers are only for information, and aren't settled, since the carrier is loosely trapped, and in an earlier test in GaN such a one's emission came out 0.8 eV too low, or 23% of its gap. At a charge of 0 the defect can capture an electron from the conduction-band bottom, which frees 3.85 eV. The atoms then move, by 1.7 amu^½ Å in mass-weighted distance, and give 0.69 eV to phonons, so the emission peaks at 3.16 eV. That relaxation includes its change of +0.02 eV from the first supercell to the larger one in r²SCAN, since that cell changed the two charges' energies unequally. Of the first supercell's 0.67 eV, 0.17 eV is the correction for the cell's size, mostly for the ions' polarisation beyond it. The motion and its forces are only those within the cell. By the forces that set off that motion, the phonons' mean energy is 101 meV, and so the Huang–Rhys factor is 6.8. That makes the band 0.62 eV wide at half its height in the cold, and 0.64 eV at 300 K. The two states' parabolas cross 3.6 eV up, which is the classical barrier to capture without light. Any error in HSE06's gap passes into these energies.", "The spin isn't settled, since in the first supercell, with no unpaired electrons the charge of +1 lies only about 0.09 eV higher than with two.", "At a charge of +1 the second hole comes out 1.23 eV less deep than the first, but from plain r²SCAN, which tends to spread such carriers. So that charge may well lie lower, and its energy and levels aren't settled. Whether a charge more positive than +1 is stable isn't known, since that turns on an energy that this method can't give.", "These numbers aren't settled, and are only for information. With the Fermi level at the valence-band top, the formation energy came out at 10.27 eV at a charge of +2 and 10.45 eV at +1. Counted from the valence-band top, the runs put the level (+2/+1) at 0.18 eV and the level (+1/0) at 0.71 eV.", "N₂ is taken as no richer than at 1000 K and 1 bar, and all else is at 0 K.", "The supercell's shape and volume were held, and the strain around this Ca reaches its images, so the formation energies may be too high or too low.", "In GaN, two holes that spread as far over their neighbours as this one still came out about 0.2 eV too deep, or 6% of its gap, in the larger supercell. HSE06 often makes so wide a gap too narrow, by a few tenths of an eV or, in the widest, by over 2 eV, so levels may lie further from one edge or both than is given, and one just inside the true gap may be missed. The edges' error also passes into the formation energies of charged states, and of those with a shallow or localised carrier.", "The chemical potentials rest on energies at 0 K in r²SCAN, by our DFT code, of the elements, the host and any competing phases, each relaxed within its symmetry and searched for lower magnetic states in small cells. Those phases were picked from lists of known and predicted crystals by earlier calculations and learned potentials' estimates, so one may have been missed. Unmeasured cells that seem to be only the host with a little of the guest weren't counted.", "The potentials depend on a compound of which our lists have no measured structure. If it isn't really so stable, the defect would usually cost less."], "on HSE06": ["Our DFT code then relaxed the perfect cell and eight of the defect's structures in HSE06, on the same lattice. The perfect cell's atoms hardly moved. The valence-band top is the perfect cell's highest level, moved by HSE06's step from its k-point to the true top, and the gap of 5.8 eV is HSE06's by our DFT code.", "The study in r²SCAN has these doubts. At a charge of +1 the second hole comes out 1.23 eV less deep than the first, but from plain r²SCAN, which tends to spread such carriers. So that charge may well lie lower, and its energy and levels aren't settled. Whether a charge more positive than +1 is stable isn't known, since that turns on an energy that this method can't give. The hybrid started only from its structures, so a level beside a charge of +1 isn't settled here either.", "At each structure's end our DFT code searched for a lower electronic state, with the net spin free. The atoms were held in that search, so it can miss a state that is lower only once they have moved. At a charge of +3 it found a state 1.01 eV lower, with a net moment of 0.0 μB, which isn't counted, since the host's atoms take moments in it. At a charge of +1 the state that counts is that search's, with opposed moments and no net spin, and lies 0.08 eV below the state with two unpaired electrons from which the search began, which is part of its gain on relaxing.", "With r²SCAN, VASP also relaxed the states that are stable or nearly so in a larger supercell, of 280 atoms whose images lie 13.0 Å apart, and corrected them likewise. That changed their energies by −0.10 eV at +2, −0.15 eV at +1, −0.28 eV at 0 and −0.58 eV at −1. HSE06 wasn't run in that cell, and its energies at those charges are given the same changes. A still larger cell might move a level by up to as much again, either way. Any other charge takes the change of the nearest one that was repeated without a trapped carrier. Where its own hole is spread and not trapped, that state takes the change of the one without it.", "As the Fermi level rises through the gap, the defect's charge seems to go from +1 to 0, then −1. (+1/0) isn't settled, and came out 0.62 eV above the valence-band top and 5.17 eV below the conduction-band bottom. (0/−1) lies 1.43 eV above the valence-band top and 4.36 eV below the conduction-band bottom.", "Counting from the valence-band top, the study from r²SCAN's energies, in the same gap, has (+2/+1) at 0.18 eV; (+1/0) unsettled at 0.71 eV; (0/−1) at 1.94 eV. That study's energy at a charge of 0 isn't plain r²SCAN's, whose self-interaction tends to spread a carrier. The trapped hole's energy is taken from its orbital, as calculated in the same structure without that carrier. Not all of that study's levels are settled.", "At a charge of −1, it has 4 N at 1.95 Å, where B had 4 N at 1.56 Å. At a charge of 0, with one unpaired electron and 57% of the atoms' spin on two N, it has 4 N at 1.90 to 2.00 Å, where B had 4 N at 1.56 Å. At a charge of +1, it has 4 N at 1.93 to 2.00 Å, where B had 4 N at 1.56 Å.", "The defect's own relaxation in HSE06 gained 0.07 eV at +3, 0.33 eV at +2, 0.17 eV at +1, 0.00 eV at 0 and 0.01 eV at −1. With self-interaction taken out, the study in r²SCAN traps a hole 1.94 eV from the valence-band top, at a charge of 0. Methods can differ by half an eV or more on such a carrier, even on one structure.", "At a charge of 0 the defect can capture an electron from the conduction-band bottom, which frees 4.36 eV. The atoms then move, by 1.7 amu^½ Å in mass-weighted distance, and give 0.68 eV to phonons, so the emission peaks at 3.68 eV. That relaxation includes its change of +0.02 eV from the first supercell to the larger one in r²SCAN, since that cell changed the two charges' energies unequally. Of the first supercell's 0.66 eV, 0.17 eV is the correction for the cell's size, mostly for the ions' polarisation beyond it. The motion and its forces are only those within the cell. By the forces that set off that motion, the phonons' mean energy is 102 meV, and so the Huang–Rhys factor is 6.7. That makes the band 0.62 eV wide at half its height in the cold, and 0.63 eV at 300 K. The two states' parabolas cross 5.0 eV up, which is the classical barrier to capture without light. Any error in HSE06's gap passes into these energies. Stiff modes rule the phonons' mean energy, so the Huang–Rhys factor is a lower bound. This hybrid's light, as it's calculated here, wasn't checked against measurement.", "HSE06 often makes so wide a gap too narrow, by a few tenths of an eV or, in the widest, by over 2 eV, so levels may lie further from one edge or both than is given, and one just inside the true gap may be missed.", "The search can miss holes that are trapped on separate anions, and the hybrid was given a further start for them only where its notes say so, on one choice of atoms. So a state with several holes may lie lower than any here, by some tenths of an eV or more, which would move or add levels on the valence band's side.", "This Ca has no valence electron left to give once the defect's charge is −1, so at +1 the further holes are on the host's atoms."], "on DD-RSH-CAM": ["Our DFT code then relaxed the perfect cell and eight of the defect's structures in DD-RSH-CAM, on the same lattice. The perfect cell's atoms hardly moved. The valence-band top is the perfect cell's highest level, moved by DD-RSH-CAM's step from its k-point to the true top, and the gap of 6.5 eV is DD-RSH-CAM's by our DFT code. DD-RSH-CAM's share of exact exchange falls from 100% at short range to 22% at long range, which is the inverse of the crystal's electronic permittivity, and is half way between at 0.3 Å.", "The study in r²SCAN has these doubts. At a charge of +1 the second hole comes out 1.23 eV less deep than the first, but from plain r²SCAN, which tends to spread such carriers. So that charge may well lie lower, and its energy and levels aren't settled. Whether a charge more positive than +1 is stable isn't known, since that turns on an energy that this method can't give. The hybrid started only from its structures, so a level beside a charge of +1 isn't settled here either.", "At each structure's end our DFT code searched for a lower electronic state, with the net spin free. The atoms were held in that search, so it can miss a state that is lower only once they have moved. At a charge of +3 it found a state 1.49 eV lower, with a net moment of 0.0 μB, which isn't counted, since the host's atoms take moments in it. At a charge of +1 the state that counts is that search's, with opposed moments and no net spin, and lies 0.08 eV below the state with two unpaired electrons from which the search began, which is part of its gain on relaxing.", "With r²SCAN, VASP also relaxed the states that are stable or nearly so in a larger supercell, of 280 atoms whose images lie 13.0 Å apart, and corrected them likewise. That changed their energies by −0.10 eV at +2, −0.15 eV at +1, −0.28 eV at 0 and −0.58 eV at −1. DD-RSH-CAM wasn't run in that cell, and its energies at those charges are given the same changes. A still larger cell might move a level by up to as much again, either way. Any other charge takes the change of the nearest one that was repeated without a trapped carrier. Where its own hole is spread and not trapped, that state takes the change of the one without it.", "As the Fermi level rises through the gap, the defect's charge seems to go from +2 to +1, then 0, then −1. (+2/+1) isn't settled, and came out 0.29 eV above the valence-band top and 6.25 eV below the conduction-band bottom. (+1/0) isn't settled, and came out 1.14 eV above the valence-band top and 5.40 eV below the conduction-band bottom. (0/−1) lies 1.92 eV above the valence-band top and 4.62 eV below the conduction-band bottom.", "Counting from the valence-band top, the study from r²SCAN's energies, in HSE06's gap of 5.8 eV, has (+2/+1) at 0.18 eV; (+1/0) unsettled at 0.71 eV; (0/−1) at 1.94 eV. That puts (+2/+1) 5.61 eV and (0/−1) 3.85 eV below HSE06's conduction-band bottom. That study's energy at a charge of 0 isn't plain r²SCAN's, whose self-interaction tends to spread a carrier. The trapped hole's energy is taken from its orbital, as calculated in the same structure without that carrier. Not all of that study's levels are settled.", "At a charge of −1, it has 4 N at 1.95 Å, where B had 4 N at 1.56 Å. At a charge of 0, with one unpaired electron and 57% of the atoms' spin on one N, it has 4 N at 1.91 to 1.98 Å, where B had 4 N at 1.56 Å. At a charge of +1, it has 4 N at 1.93 to 2.00 Å, where B had 4 N at 1.56 Å, and lies 0.3 Å off the site. At a charge of +2, with one unpaired electron and 67% of the atoms' spin on three N, it has 4 N at 1.95 to 2.01 Å, where B had 4 N at 1.56 Å.", "The defect's own relaxation in DD-RSH-CAM gained 0.13 eV at +3, 0.51 eV at +2, 0.27 eV at +1, 0.06 eV at 0 and 0.01 eV at −1. With self-interaction taken out, the study in r²SCAN traps a hole 1.94 eV from the valence-band top, at a charge of 0. Methods can differ by half an eV or more on such a carrier, even on one structure.", "At a charge of 0 the defect can capture an electron from the conduction-band bottom, which frees 4.62 eV. The atoms then move, by 1.5 amu^½ Å in mass-weighted distance, and give 0.80 eV to phonons, so the emission peaks at 3.82 eV. That relaxation includes its change of +0.02 eV from the first supercell to the larger one in r²SCAN, since that cell changed the two charges' energies unequally. Of the first supercell's 0.78 eV, 0.17 eV is the correction for the cell's size, mostly for the ions' polarisation beyond it. The motion and its forces are only those within the cell. By the forces that set off that motion, the phonons' mean energy is 117 meV, and so the Huang–Rhys factor is 6.8. That makes the band 0.72 eV wide at half its height in the cold, and 0.73 eV at 300 K. The two states' parabolas cross 4.6 eV up, which is the classical barrier to capture without light. Any error in DD-RSH-CAM's gap passes into these energies. Stiff modes rule the phonons' mean energy, so the Huang–Rhys factor is a lower bound. This hybrid's light, as it's calculated here, wasn't checked against measurement.", "That near the valence-band top, and at so high a charge, (+2/+1) may not lie in the gap at all, given the error of the correction for the cell's size.", "The search can miss holes that are trapped on separate anions, and the hybrid was given a further start for them only where its notes say so, on one choice of atoms. So a state with several holes may lie lower than any here, by some tenths of an eV or more, which would move or add levels on the valence band's side.", "This Ca has no valence electron left to give once the defect's charge is −1, so at +1 the further holes are on the host's atoms."]}, "run_times": ["HSE06 single point, with a search for lower states, in our DFT code, 2 runs (128 atoms): 174 to 215 s each on 8 vCPUs (AMD EPYC, Intel Xeon).", "HSE06 relaxation, with a search for lower states, in our DFT code, 9 runs (128 atoms): 81 to 2,515 s each on 8 vCPUs (AMD EPYC, Intel Xeon).", "HSE06 band edges of the host in our DFT code (2 atoms): 5 s on 16 vCPUs (AMD EPYC).", "DD-RSH-CAM single point, with a search for lower states, in our DFT code, 2 runs (128 atoms): 118 to 271 s each on 8 vCPUs (AMD EPYC).", "DD-RSH-CAM relaxation, with a search for lower states, in our DFT code, 9 runs (128 atoms): 178 to 7,128 s each on 8 vCPUs (AMD EPYC, Intel Xeon).", "DD-RSH-CAM band edges of the host in our DFT code (2 atoms): 8 s on 16 vCPUs (AMD EPYC).", "HSE06 single point of a reference in our DFT code, 2 runs (1 to 12 atoms): 14 to 19 s each on 8 vCPUs (AMD EPYC).", "r²SCAN single point, with a search for lower states, in our DFT code, 5 runs (128 atoms): 38 to 264 s each on 8 vCPUs (AMD EPYC, Intel Xeon).", "r²SCAN single point of a reference in our DFT code, 2 runs (1 to 12 atoms): 3 s each on 8 vCPUs (AMD EPYC)."]}